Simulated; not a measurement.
{"property": "migration barrier, by several methods", "host": "Ga2O3", "host_structure": "β-phase", "defect": "interstitial Co", "charge": 1, "unpaired_electrons": 2, "definition": "The highest point of the lowest path that was found on which the guest can travel without end in at least one direction, counted from the defect's lowest form (a form is a relaxed local minimum), at a fixed charge and spin. As for diffusion in equilibrium, the path needn't pass through that form, though a guest that starts there has to get out of it first. The guest may take a host atom's site while that atom stays beside it (within 3.3 Å for the lowest form, unless the path has a lower one, and about 4.5 Å on the way, or 0.3 Å more in the larger cell). It leaves out the energy to form the defect, and any trapping at others. That path is r²SCAN's, for travel along [0 1 0]. A rough first look in r²SCAN tried the charges +3, +2, +1 and 0. This one was taken as the lowest of those over part of the gap. It needn't be the stable one at a given Fermi level.", "in_every_method": "The structures are r²SCAN's, in fixed supercells on the host's r²SCAN lattice, and the other methods' values are at those. A method shares the doubts of those that it builds on. There is no zero-point, thermal or spin–orbit term, and the two functionals have no added dispersion term. The number of unpaired electrons is held. A charged cell has a uniform background, and no correction, which would nearly cancel in a barrier.", "check_against_measurements": "The only measured barriers of interstitials in oxides were of H, Li and He in TiO₂, SnO₂ and In₂O₃. The methods agreed far better with each other than with those. The search can miss a lower form or path, which no later method would mend, and a measured barrier can include trapping or be along a harder direction.", "methods": [{"method": "r²SCAN", "program": "dft", "how": "Plane-wave PAW DFT, on the host's r²SCAN lattice, with the supercell fixed and all atoms free. Forms were relaxed from many starts and joined by climbing-image elastic bands, in r²SCAN at 420 eV, in 90 sites with one mean-value k-point. The search then went on from its low forms and hops in 240 sites with one mean-value k-point. In all it took 118 relaxations and 77 bands in r²SCAN. r²SCAN's barrier is from single points on the deciding structures, at 520 eV with 2×2×2 k-points. Those runs were made earlier, and aren't among the times below.", "known_error": "It missed 5 measured barriers in oxides by 0.42 eV on average (at worst 1.16 too low).", "barrier_eV": 0.15}, {"method": "HSE06", "program": "dft", "how": "r²SCAN's value, plus the change from r²SCAN to HSE06 in self-consistent single points, in 90 sites at 520 eV with one mean-value k-point.", "known_error": "It missed 5 measured barriers in oxides by 0.44 eV on average (at worst 1.17 too low).", "barrier_eV": 0.07}, {"method": "RPA+ on r²SCAN's orbitals", "program": "dft", "how": "r²SCAN's value, plus the change from r²SCAN to exact exchange with random-phase correlation and a local short-range correction, evaluated once on r²SCAN's orbitals. That is for the whole cell of 90 sites at 500 eV, without the cores' correlation, at the one k-point (½, ½, 0).", "known_error": "It missed 5 measured barriers in oxides by 0.47 eV on average (at worst 1.16 too low). Another k-point moved its change by up to 0.24 eV in a test with a small gap, and by 0.03 or less in four others.", "barrier_eV": 0.09, "each_run_with_its_scf": ["35.2 minutes on 32 vCPUs, with 29 GiB", "33.2 minutes on 32 vCPUs, with 29 GiB"]}, {"method": "RPA+ on HSE06's orbitals", "program": "dft", "how": "HSE06's value, plus the change from HSE06 to exact exchange with random-phase correlation and a local short-range correction, evaluated once on HSE06's orbitals. That is for the whole cell of 90 sites at 500 eV, without the cores' correlation, at the one k-point (½, ½, 0).", "known_error": "It missed 5 measured barriers in oxides by 0.47 eV on average (at worst 1.16 too low). Other k-points moved its change by up to 0.05 eV in five hops in Si and Ge.", "barrier_eV": 0.07, "each_run_with_its_scf": ["52.9 minutes on 60 vCPUs, with 42 GiB", "44.1 minutes on 60 vCPUs, with 42 GiB"]}, {"method": "CCSD(T) embedded in RPA+", "program": "dft", "how": "The value in RPA+ on HSE06's orbitals, plus the change when coupled cluster with singles, doubles and perturbative triples replaces it for 40 electrons on and around 1 Co and 3 O, in the same cell and at the same k-point. It keeps about 8 to 11 virtual natural orbitals for each occupied one, with an MP2 correction for more. The rest of the crystal stays in RPA+.", "known_error": "It missed 5 measured barriers in oxides by 0.46 eV on average (at worst 1.13 too low). A larger region or more virtual orbitals moved it by up to 0.03 eV in five simple closed-shell hops.", "doubts": ["Some of these results are doubtful; see the notes after them."], "barrier_eV": 0.09, "each_run_with_its_scf_and_rpa": ["84.8 minutes on 60 vCPUs, with 42 GiB", "122.6 minutes on 60 vCPUs, with 42 GiB"], "notes_on_the_results": {"doubts": ["The program warned of embedding_open_shell_cut, as given below."]}}], "warnings_in_those_runs": {"correlation_precision": "With these settings, the correlated method runs partly below double precision.", "embedding_open_shell_cut": "Energy differences, such as spin gaps, can be wrong by several tenths of an eV."}, "structures": {"about": "r²SCAN's places in the smaller cell, in Å, of the atoms near the change, at the minimum and then at the saddle, where like atoms are paired by nearness. The saddle needn't lie beside the minimum, so the arrows needn't show a single hop, and an atom's periodic image may be nearer to the guest than the place that is shown. A star marks CCSD(T)'s region.", "unit_cell_ang": [[12.255, 0.0, 0.0], [0.0, 3.039, 0.0], [-1.386, 0.0, 5.64]], "supercell_ang": [[0.0, -9.117, 0.0], [7.513, -4.558, -5.64], [10.869, 0.0, 5.64]], "atoms": ["Co* 0.00 0.00 0.00 → 0.33 -0.32 -0.66", "O* 1.75 0.01 -1.20 → 2.01 0.06 -1.27", "O* -0.61 -1.75 -0.19 → -0.94 -1.54 -0.04", "O* -0.62 1.75 -0.18 → -0.72 1.46 -0.05", "O 1.00 0.01 1.85 → 0.85 0.02 1.89", "Ga -1.55 0.01 1.57 → -1.20 0.02 1.31", "Ga 2.42 0.01 0.60 → 2.31 0.03 0.68", "Ga -1.25 -1.56 -1.91 → -1.30 -1.55 -1.97", "Ga -1.25 1.58 -1.91 → -1.23 1.51 -1.85", "O 0.16 -1.50 -3.12 → 0.16 -1.53 -3.15", "Ga 2.05 -1.51 -2.43 → 2.14 -1.53 -2.52", "O -2.19 0.01 -2.06 → -2.25 0.01 -2.15", "O 0.16 1.52 -3.12 → 0.18 1.50 -3.09", "O 1.77 -3.04 -1.28 → 1.70 -2.97 -1.28", "Ga 2.05 1.54 -2.43 → 2.11 1.59 -2.49", "O -3.17 0.01 0.74 → -3.02 0.01 0.81", "O -1.27 -1.55 2.57 → -1.23 -1.49 2.55", "O -1.27 1.57 2.58 → -1.23 1.53 2.54"]}, "run_times": ["r²SCAN single point, in the DFT code, 2 runs (91 atoms): 20 to 21 s each on 16 vCPUs (AMD EPYC).", "HSE06 single point, in the DFT code, 2 runs (91 atoms): 140 to 142 s each on 16 vCPUs (AMD EPYC).", "RPA+ single point on r²SCAN's orbitals, in the DFT code, 2 runs (91 atoms): 1,991 to 2,115 s each on 32 vCPUs (AMD EPYC).", "RPA+ single point on HSE06's orbitals, in the DFT code, 2 runs (91 atoms): 2,648 to 3,173 s each on 60 vCPUs (Intel Xeon).", "CCSD(T) within RPA+ single point on HSE06's orbitals, in the DFT code, 2 runs (91 atoms): 5,086 to 7,359 s each on 60 vCPUs (Intel Xeon)."]}